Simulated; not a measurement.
{"formula": "Mg4AgZn", "space_group": "I422", "property": "electric field gradients and quadrupole couplings", "method": {"name": "r²SCAN", "program": "dft", "known_error": "In our tests on 74 crystals, 83 quadrupole couplings of various elements lay typically 10% from the measured ones, and within 25% four times in five, though small ones can be far off."}, "notes": ["The gradients are for atoms at rest. Vzz is the tensor's principal value of largest size. A coupling is the size of eQVzz/h, for the isotope's tabulated quadrupole moment Q (Stone, IAEA, INDC(NDS)-0833, 2021)."], "caution": "Some of these results are doubtful; see the notes after them.", "structure": {"cell": {"a": 6.698, "c": 5.32}, "sites": [["Mg", "8j", 0.1623, 0.6623, 0.25], ["Ag", "2a", 0, 0, 0], ["Zn", "2b", 0, 0, 0.5]], "relaxed_in": "r²SCAN", "starting_structure": "a calculated one from the Alexandria database"}, "values": {"sites": {"Mg": {"Vzz_1e21_V_per_m2": 1.03, "asymmetry": 0.87, "isotope": "25Mg", "quadrupole_coupling_size_MHz": 4.96, "highest_NQR_line_MHz": 1.34}, "Ag": {"Vzz_1e21_V_per_m2": -5.48, "asymmetry": 0.0}, "Zn": {"Vzz_1e21_V_per_m2": -3.59, "asymmetry": 0.0, "Vzz_axis": "along c (towards a neighbouring Ag)", "isotope": "67Zn", "quadrupole_coupling_size_MHz": 10.6, "highest_NQR_line_MHz": 3.18}}}, "ground_state": {"method": "r²SCAN", "program": "dft", "energy_above_hull_meV_per_atom": 22, "magnetic_order": "none"}, "notes_on_the_results": {"notes": ["At Mg and Ag, a coarser mesh of k-points may change the gradient by up to a quarter, or by 0.04 × 10²¹ V/m² where it is small.", "Where the asymmetry is near 1, Vzz's sign and axis say little."]}, "run_times": {"this_property": ["r²SCAN single point with electric field gradients (6 atoms, 16×16×16 k-mesh): 18 s on 16 vCPUs (AMD EPYC).", "r²SCAN single point with electric field gradients (6 atoms, 1,536 k-points): 27 s on 4 vCPUs (AMD EPYC).", "Together these used 6.6 vCPU-minutes."]}}